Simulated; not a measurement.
{"formula": "HfAgGa2", "space_group": "P4/mmm", "property": "plasma frequency and Fermi velocity", "method": {"name": "r²SCAN", "program": "The DFT code and BoltzTraP2 26.3.1", "known_error": "In our tests on 28 metals, its plasma frequencies missed the measured ones by 13% in the median and were mostly too high, most of all in the magnets Fe and FeSn, at 1.7 and 2.6 times the measured."}, "notes": ["BoltzTraP2 interpolated the bands from 270 irreducible k-points. The sums over the Fermi surface are at 300 K, without spin–orbit coupling. The plasma frequency is Drude's, unscreened. All electrons are taken to have one mean free path λ, which isn't calculated. Correlations that make electrons heavier are left out."], "values": {"plasma_frequency_eV": 5.38, "rms_fermi_velocity_1e5_m_per_s": 7.95, "resistivity_times_mean_free_path_1e-16_ohm_m2": 14.4, "lowest_plasma_frequency_eV": 4.93, "highest_plasma_frequency_eV": 6.19, "resistivity_times_mean_free_path_along_best_axis_1e-16_ohm_m2": 10.5, "resistivity_times_mean_free_path_along_worst_axis_1e-16_ohm_m2": 17.6}, "structure": {"cell": {"a": 4.176, "c": 3.935}, "sites": [["Hf", "1a", 0, 0, 0], ["Ag", "1c", 0.5, 0.5, 0], ["Ga", "2e", 0, 0.5, 0.5]], "relaxed_in": "r²SCAN", "starting_structure": "a calculated one from the Materials Project"}, "ground_state": {"method": "r²SCAN", "program": "dft", "energy_above_hull_meV_per_atom": 68, "magnetic_order": "none"}, "notes_on_the_results": {"notes": ["The plasma frequency is 4.93 eV in the ab plane and 6.19 along c, with a root mean square of 5.38. On their own k-mesh, these sums have 0.30 states per eV and atom at the Fermi level.", "The resistivity times λ is 17.6 × 10⁻¹⁶ Ω m² in the ab plane and 10.5 along c, with a harmonic mean of 14.4."]}, "run_times": {"this_property": ["r²SCAN single point with band energies, 3 runs (4 atoms, 640 k-points): from 10 s (bands at 115 k-points) to 14 s (bands at 320 k-points) on 4 vCPUs (AMD EPYC), summing to 37 s.", "BoltzTraP2, band interpolation and Boltzmann transport, 2 runs (4 atoms, 3 bands): 9 s (115 irreducible k-points) and 9 s (270 irreducible k-points) on 4 vCPUs (AMD EPYC).", "Together these used 3.7 vCPU-minutes."]}}